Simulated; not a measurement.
{"formula": "Rb3Zn2VF9", "space_group": "P-3m1", "property": "band gap", "method": {"name": "HSE06, without phonons or spin–orbit coupling", "program": "dft", "known_error": "In our tests on 44 magnetic insulators of 3d metals, HSE06 missed the measured gap, mostly an edge of absorption, by 0.7 eV on average, and was usually too wide."}, "notes": ["The least direct gap is taken within one spin.", "Excitations within a partly filled d shell can absorb light far below this gap.", "The remaining notes are on the crystal's structure and ground state.", "r²SCAN+U can choose the wrong magnetic order, or give one to a crystal that really has none."], "caution": "The crystal's structure or ground state is in some doubt; see the notes after the results.", "values": {"band_gap_eV": 3.01, "gap_type": "indirect", "valence_top_at": "L", "conduction_bottom_at": "Γ", "least_direct_gap_eV": 3.07, "least_direct_gap_at": "Γ", "sizes_of_the_largest_moments_within_atomic_spheres_μB": {"V": 2.3}}, "structure": {"cell": {"a": 5.844, "c": 7.159}, "sites": [["Rb", "1a", 0, 0, 0], ["Rb", "2d", "1/3", "2/3", 0.3329], ["Zn", "2d", "1/3", "2/3", 0.836], ["V", "1b", 0, 0, 0.5], ["F", "3e", 0.5, 0, 0], ["F", "6i", 0.1691, 0.8309, 0.67]], "relaxed_in": "r²SCAN+U (U = 1 eV on V)", "starting_structure": "a calculated one from the Alexandria database"}, "ground_state": {"method": "r²SCAN+U", "program": "dft", "energy_above_hull_meV_per_atom": 1, "band_gap_eV": 1.98, "magnetic_order": "ferromagnetic", "kind_of_order_is_decided_in_this_method": false}, "notes_on_the_results": {"notes": ["Both edges belong to the majority spin.", "The remaining notes are on the crystal's structure and ground state.", "The magnetic order is undecided, since the lowest states are too close to rank with confidence.", "The gap depends on the order: in r²SCAN+U and on the same k-points, another state, with opposed spins and no net moment, has a gap that is 0.07 eV wider."]}, "run_times": {"this_property": ["HSE06 single point with band energies (15 atoms, 36 k-points, bands at 3 k-points, spin-polarised): 40 s on 16 vCPUs (Intel Xeon)."]}}